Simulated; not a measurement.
{"formula": "MgZrInGa", "space_group": "Pmmm", "property": "relaxed structure and formation energy", "method": {"name": "r²SCAN", "program": "dft", "known_error": "On alloys and other crystals with few anions or none in our tests, it missed measured formation enthalpies by 0.05 eV per atom and volumes by 1.5% on average. Its competing phases and elements may have used any of our builds. Put on one zero, their energies agreed within 0.13 meV per atom in nine of ten, but about one magnetic run in fifty ended in another state."}, "notes": ["A learned potential took the relaxation's first steps, and DFT finished it. No distortion of lower symmetry was looked for, except any that an order of spins or orbitals brings, so the crystal may be unstable against one.", "The hull is built from a list of measured and predicted phases of these elements, in the same method. Most of those were relaxed by a learned potential and then loosely by DFT, which in a few left the potential's cell as it was.", "In our tests the cohesive energies of 22 transition metals missed by 0.4 eV per atom on average, and a compound carries its elements' errors in proportion.", "The states at the Fermi level are averaged over about 0.1 eV.", "Our list of phases has no other structure of this formula, so none was compared."], "values": {"formation_energy_eV_per_atom": -0.401, "energy_above_hull_meV_per_atom": 42, "cohesive_energy_eV_per_atom": 3.56, "band_gap_eV": 0.0, "states_at_fermi_level_per_eV_per_atom": 0.3, "unenhanced_sommerfeld_coefficient_mJ_per_K2_per_mol_of_atoms": 0.71, "density_g_per_cm3": 6.33, "volume_Å3_per_atom": 19.66, "magnetic_order": "none", "dimensions_of_bonding": 3, "is_polar": false, "nearest_neighbours_Å": {"Mg–In": 2.99, "Zr–Ga": 2.99}, "neighbours": {"Mg": "4 In at 2.99 Å, 4 Ga at 3.03 Å and 4 Zr at 3.07 Å [cuboctahedron]", "Zr": "4 Ga at 2.99 Å, 4 In at 3.03 Å and 4 Mg at 3.07 Å [cuboctahedron]", "In": "4 Mg at 2.99 Å, 4 Zr at 3.03 Å and 4 Ga at 3.07 Å [cuboctahedron]", "Ga": "4 Zr at 2.99 Å, 4 Mg at 3.03 Å and 4 In at 3.07 Å [cuboctahedron]"}, "lowest_mixture_of_other_formulas": [{"formula": "Zr2Ga3", "space_group": "Fdd2", "share_of_atoms": 0.417, "formation_energy_eV_per_atom": -0.686, "structure_is_from": "the Materials Project"}, {"formula": "MgZrIn2", "space_group": "P4/mmm", "share_of_atoms": 0.333, "formation_energy_eV_per_atom": -0.374, "structure_is_from": "Alexandria"}, {"formula": "Mg2In", "space_group": "P-62m", "share_of_atoms": 0.25, "formation_energy_eV_per_atom": -0.13, "structure_is_from": "the Materials Project"}], "energy_above_that_mixture_meV_per_atom": 42}, "structure": {"cell": {"a": 4.178, "b": 4.277, "c": 4.402}, "sites": [["Mg", "1a", 0, 0, 0], ["Zr", "1g", 0, 0.5, 0.5], ["In", "1f", 0.5, 0.5, 0], ["Ga", "1d", 0.5, 0, 0.5]], "relaxed_in": "r²SCAN", "before_relaxation": {"source": "a calculated one from the Alexandria database", "space_group": "Pmmm", "cell": {"a": 4.179, "b": 4.311, "c": 4.444}, "sites": [["Mg", "1a", 0, 0, 0], ["Zr", "1g", 0, 0.5, 0.5], ["In", "1f", 0.5, 0.5, 0], ["Ga", "1d", 0.5, 0, 0.5]]}}, "notes_on_the_results": {"notes": ["The formation energy is relative to hcp Mg, ω-Zr (lower in r²SCAN than its usual form), tetragonal In and α-Ga.", "No lower state came from starting with parallel or opposed spins."]}, "run_times": {"relaxation_and_ground_state": ["The learned potential PET-MAD, first guess at the structure, which DFT may not use (4 atoms): 13 s on 4 vCPUs (AMD EPYC).", "r²SCAN single point, 10 runs: from 5 s (4 atoms, 392 k-points, light settings) to 13 s (8 atoms, 196 k-points, spin-polarised, light settings) on 4 vCPUs (AMD EPYC), summing to 84 s.", "r²SCAN relaxation (4 atoms, 490 k-points, 5 steps): 10 s on 4 vCPUs (AMD EPYC).", "r²SCAN relaxation (4 atoms, 2,662 k-points, 5 steps): 20 s on 16 vCPUs (AMD EPYC).", "r²SCAN single point with band energies (4 atoms, 588 k-points, bands at 452 k-points): 12 s on 4 vCPUs (AMD EPYC).", "Together these used 13 vCPU-minutes."]}}